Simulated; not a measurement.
{"formula": "CsAs3O8", "space_group": "C2/c", "property": "Bader charges", "method": {"name": "r²SCAN, with Bader's analysis of the density", "program": "our DFT code", "known_error": "In our tests on over 100 crystals, our DFT code's and VASP's mean charges of an element differed by 0.01 e in the median, and by about 0.3 e at most, in perchlorates, where our DFT code's match a calculation with all the electrons."}, "notes": ["A Bader charge is not an oxidation state: in a salt it's usually smaller, and in an alloy it also counts how the atoms share the space.", "Our own script averages the atoms' charges, and gives any maximum of the density on a bond between two like atoms of a non-metal or metalloid to those atoms.", "The remaining notes are on the crystal's structure and ground state.", "The gap in r²SCAN is typically 20 to 30% too narrow, by our tests."], "values": {"mean_charges_e": {"Cs": 0.93, "As": 2.87, "O": -1.19}, "mean_basin_volumes_Å3": {"Cs": 37.4, "As": 6.5, "O": 14.5}}, "structure": {"cell": {"a": 8.566, "b": 11.747, "c": 7.625, "beta": 112.7}, "sites": [["Cs", "4e", 0, 0.0763, 0.25], ["As", "4e", 0, 0.4311, 0.25], ["As", "8f", 0.1222, 0.3267, 0.9284], ["O", "8f", 0.1038, 0.3244, 0.68], ["O", "8f", 0.1131, 0.3417, 0.1707], ["O", "8f", 0.1403, 0.4896, 0.9272], ["O", "8f", 0.1504, 0.1734, 0.9702]], "relaxed_in": "r²SCAN", "starting_structure": "a measured one from the Crystallography Open Database"}, "ground_state": {"method": "r²SCAN", "program": "our DFT code", "energy_above_hull_meV_per_atom": 0, "magnetic_order": "none"}, "notes_on_the_results": {"notes": ["The basins leave out 2% of the cell, where the density is under 0.001 electrons per bohr³."]}, "run_times": {"this_property": ["Our DFT code, r²SCAN single point with Bader charges (24 atoms, 5×5×5 k-mesh): 21 s on 16 vCPUs (AMD EPYC)."]}}